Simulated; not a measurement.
{"formula": "Sc2SbS", "space_group": "Pnma", "property": "vacancy", "of": {"defect": "Sb vacancy", "charge": 0}, "method": {"name": "r²SCAN supercell, relaxed in a fixed cell", "program": "dft", "known_error": "In 25 pure metals the vacancy's energy was 0.3 eV from the measured one on average and up to 1.1 eV off; no alloy or metallic compound was checked, and of magnetic compounds only two oxides, whose O vacancies were 0.3 and 0.9 eV too high."}, "notes": ["It is in a supercell of 64 atoms that repeats every 10.4 Å.", "In the compound the chemical potential of Sb is at most its element's, and wherever it is lower, the vacancy costs less by as much.", "The values leave out spin–orbit coupling."], "values": {"formation_energy_with_its_atom_put_in_its_element_eV": 3.85, "the_same_with_no_atom_moved_eV": 3.97, "element_as": "rhombohedral Sb (space group R-3m)", "change_of_net_moment_muB": 0.0}, "structure": {"cell": {"a": 6.696, "b": 3.995, "c": 13.206}, "sites": [["Sc", "4c", 0.1611, 0.25, 0.2432], ["Sc", "4c", 0.2381, 0.25, 0.5052], ["Sb", "4c", 0.0932, 0.25, 0.8586], ["S", "4c", 0.4185, 0.25, 0.1033]], "relaxed_in": "r²SCAN", "starting_structure": "a calculated one from the Open Quantum Materials Database"}, "ground_state": {"method": "r²SCAN", "program": "dft", "energy_above_hull_meV_per_atom": 0, "magnetic_order": "none"}, "notes_on_the_results": {"notes": ["Relaxing moves the nearest atoms: 7 Sc by 0.05 Å outwards on average.", "A learned potential (PET-OMat) gave DFT its first guess, and found no other low minimum by pushing the atoms around this vacancy."]}, "run_times": {"this_property": ["The learned potential PET-OMat, relaxations of a supercell with a vacancy (63 atoms, 1 defect position): 23 s on 16 vCPUs (AMD EPYC).", "r²SCAN relaxation in a fixed cell, 2 runs (16 k-points, 4 steps): 33 s (63 atoms) and 82 s (64 atoms) on 16 vCPUs.", "r²SCAN single point, 4 runs (63 atoms): from 51 s (16 k-points) to 4.4 min (108 k-points) on 16 vCPUs (Intel Xeon), summing to 13 min.", "r²SCAN single point, 2 runs (16 atoms): 20 s (64 k-points) and 70 s (432 k-points) on 4 vCPUs (Intel Xeon).", "Together these used 4.1 vCPU-hours.", "Its runs, timed or not, include those on the perfect crystal, but not any shared ones behind its element's energy."]}}